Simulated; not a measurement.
{"formula": "Ho2Al3Si2", "space_group": "C2/m", "property": "surface energy and work function", "of": {"face": "(0 0 1)", "termination": "half a plane of Al, with Al at 0.85 Å and Ho at 2.08 Å beneath it as cut"}, "method": {"name": "r²SCAN on a slab", "program": "our DFT code", "known_error": "In our r²SCAN tests, work functions were 0.2 eV too low on average and up to 0.7 (37 faces of 16 crystals), and five elements' mean surface energies within 21% of measurement; compounds' are untested."}, "notes": ["The surface stress is rough: in our test on one face of a metal, it went from 0.8 to 1.9 N/m with the mesh and the thickness.", "The cut leaves half of one plane on each side, and a face that ends in a whole plane can have very different values.", "The cut breaks 24.7 Al–Al (2.75 to 3.05 Å), 19.7 Ho–Al (3.00 to 3.21 Å) and 4.9 Al–Si (2.70 Å) bonds per nm², for the two new faces together.", "The slab is bare and stoichiometric. A learned potential (PET-OMat) chose its cut and starting positions, from which r²SCAN relaxed it. A reconstruction may have been missed, and no other thickness was tried.", "The remaining notes are on the crystal's structure and ground state.", "Ho is calculated as trivalent, with its 4f electrons held in the core, so their moment and levels are left out. Its PAW file is pslibrary's, regenerated with an added f projector that was set by agreement with VASP."], "values": {"surface_energy_J_per_m2": 1.21, "work_function_eV": 4.42, "tensile_surface_stress_averaged_over_directions_N_per_m": 0.4, "outer_atoms_move_out_from_slab_middle_A": {"Al": -0.06}}, "structure": {"cell": {"a": 10.084, "b": 4.02, "c": 6.566, "beta": 100.8}, "sites": [["Ho", "4i", 0.3802, 0, 0.6774], ["Al", "2a", 0, 0, 0], ["Al", "4i", 0.3062, 0, 0.1319], ["Si", "4i", 0.0928, 0, 0.6405]], "relaxed_in": "r²SCAN", "starting_structure": "a measured one from the Crystallography Open Database", "slab": {"atoms": 28, "thickness_A": 12.9, "surface_cell": {"a": 5.43, "b": 7.86, "gamma": 108.2}}}, "ground_state": {"method": "r²SCAN", "program": "our DFT code", "energy_above_hull_meV_per_atom": 0, "magnetic_order_without_4f_moments": "none"}, "notes_on_the_results": {"notes": ["Another cut of this face gives 1.3 J/m²."]}, "run_times": {"this_property": ["The learned potential PET-OMat, first guess at the structure, which DFT may not use (7 atoms): 11 s on 4 vCPUs (Intel Xeon).", "The learned potential PET-OMat, screening and relaxations of candidate slabs, 3 runs (at most 112 atoms): from 23 s (1 face) to 2.7 min (15 faces) on 16 vCPUs, summing to 3.7 min.", "Our DFT code, r²SCAN relaxation in a fixed cell, 4 runs (cell with vacuum): from 20 s (14 atoms, 81 k-points, 5 steps) to 50 s (28 atoms, 35 k-points, 7 steps) on 16 vCPUs, summing to 2.4 min.", "Our DFT code, r²SCAN single point, 3 runs: from 35 s (7 atoms, 1,560 k-points) to 3.4 min (35 atoms, 60 k-points, cell with vacuum) on 4 vCPUs (Intel Xeon 6975P-C), summing to 4.9 min.", "Our DFT code, r²SCAN single point, 5 runs: from 13 s (14 atoms, 196 k-points, cell with vacuum) to 1.7 min (14 atoms, 770 k-points) on 16 vCPUs, summing to 4.0 min.", "Together these used 3.0 vCPU-hours.", "These runs were for 4 cuts of its faces together."]}}